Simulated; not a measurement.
{"series": "Ions by the loss of F from RuHFₙ, in the gas", "what_changes": "the number of F ligands, n", "about": "These values are gathered from the members' own records, and the series may have further members that aren't given here. A pair of members is compared in the methods that have both. The methods disagree on it if two put it in opposite orders, each by more than any stated margin, and it's otherwise too close to tell if one is within that margin. Signs are counted likewise. A percentage is null where the mean size is within the margin. Agreement between methods doesn't show that they're right.", "quantities": [{"quantity": "the threshold at 0 K of dissociative attachment, with the electron on what is lost, in eV", "methods_and_checks": ["A threshold is the least energy that an electron has to bring for the parts at rest, with no barrier or resonance calculated, and a negative one means that the step gives out energy. Single points in PySCF, in a triple-zeta basis with diffuse functions (quadruple zeta for CCSD(T)), on ωB97X-D3(BJ) structures, with a shared spin–orbit shift and, unless the value is vertical, zero-point energy. A member may never have been made. Each ion has the lowest form that any start reached. Other isomers weren't searched for, and may lie lower. Thresholds of attachment aren't checked against measurements."], "members": [{"member": "e⁻ + RuHF → RuH + F⁻", "note": "The triplet of RuHF lies too close to its quintet to be sure of its spin.", "ωB97M-V": 1.03, "PBE0-D3(BJ)": 1.08, "r²SCAN-D4": 1.25, "B2GP-PLYP-D3(BJ)": 1.01, "CCSD(T)": 1.15}, {"member": "e⁻ + RuHF2 → RuHF + F⁻", "note": "The triplet of RuHF lies too close to its quintet to be sure of its spin.", "ωB97M-V": 1.46, "PBE0-D3(BJ)": 1.53, "r²SCAN-D4": 1.77, "B2GP-PLYP-D3(BJ)": 1.42, "CCSD(T)": 1.44}, {"member": "e⁻ + RuHF3 → RuHF2 + F⁻", "note": "The methods disagree on the spin of RuHF3: the triplet is lower in PBE0-D3(BJ) and r²SCAN-D4, by up to 0.10 eV. The relaxed RuHF3 is taken as the singlet in every method.", "ωB97M-V": -0.14, "PBE0-D3(BJ)": -0.19, "r²SCAN-D4": 0.01, "B2GP-PLYP-D3(BJ)": -0.24, "CCSD(T)": -0.23}], "agreement": {"margin": 0.05, "all methods": {"on_each_member's_sign": {"agree": 2, "disagree": 0, "too_close_to_tell": 1}, "on_each_pair's_order": {"agree": 3, "disagree": 0}}, "PBE0-D3(BJ) against ωB97M-V": {"on_each_member's_sign": {"agree": 3, "disagree": 0}, "on_each_pair's_order": {"agree": 3, "disagree": 0}, "mean_difference": 0.0233, "mean_absolute_difference_as_percent_of_the_mean_size": 6.5, "mean_absolute_difference_in_changes_between_members_as_percent_of_their_mean_size": 7.5}, "r²SCAN-D4 against ωB97M-V": {"on_each_member's_sign": {"agree": 2, "disagree": 0, "too_close_to_tell": 1}, "on_each_pair's_order": {"agree": 3, "disagree": 0}, "mean_difference": 0.227, "mean_absolute_difference_as_percent_of_the_mean_size": 25.9, "mean_absolute_difference_in_changes_between_members_as_percent_of_their_mean_size": 10.0}, "B2GP-PLYP-D3(BJ) against ωB97M-V": {"on_each_member's_sign": {"agree": 3, "disagree": 0}, "on_each_pair's_order": {"agree": 3, "disagree": 0}, "mean_difference": -0.0533, "mean_absolute_difference_as_percent_of_the_mean_size": 6.1, "mean_absolute_difference_in_changes_between_members_as_percent_of_their_mean_size": 5.0}, "CCSD(T) against ωB97M-V": {"on_each_member's_sign": {"agree": 3, "disagree": 0}, "on_each_pair's_order": {"agree": 3, "disagree": 0}, "mean_difference": 0.00333, "mean_absolute_difference_as_percent_of_the_mean_size": 8.7, "mean_absolute_difference_in_changes_between_members_as_percent_of_their_mean_size": 13.1}}}, {"quantity": "the threshold at 0 K of dissociative ionisation, in eV", "methods_and_checks": ["A threshold is the least energy that an electron has to bring for the parts at rest, with no barrier or resonance calculated, and a negative one means that the step gives out energy. Single points in PySCF, in a triple-zeta basis with diffuse functions (quadruple zeta for CCSD(T)), on ωB97X-D3(BJ) structures, with a shared spin–orbit shift and, unless the value is vertical, zero-point energy. A member may never have been made. Each ion has the lowest form that any start reached. Other isomers weren't searched for, and may lie lower. The check that follows covers only the members that are marked as within it. On 16 measured thresholds of dissociative ionisation (of halomethanes, three hydrides and three carbonyls), ωB97M-V is off by a mean of 0.25 eV (2.1%), which passes the limit of 3% that was set beforehand, as do its trends."], "members": [{"member": "e⁻ + RuHF → RuH⁺ + F + 2 e⁻", "note": "The methods disagree on the spin of RuH⁺: the triplet is lower in ωB97M-V, by up to 0.20 eV. The relaxed RuH⁺ is taken as the quintet in every method. The triplet of RuHF lies too close to its quintet to be sure of its spin.", "ωB97M-V": 12.6, "PBE0-D3(BJ)": 12.57, "r²SCAN-D4": 12.86, "B2GP-PLYP-D3(BJ)": 12.56, "CCSD(T)": 12.65}, {"member": "e⁻ + RuHF2 → RuHF⁺ + F + 2 e⁻", "ωB97M-V": 13.69, "PBE0-D3(BJ)": 13.66, "r²SCAN-D4": 13.88, "B2GP-PLYP-D3(BJ)": 13.72, "CCSD(T)": 13.77}, {"member": "e⁻ + RuHF3 → RuHF2⁺ + F + 2 e⁻", "note": "The methods disagree on the spin of RuHF3: the triplet is lower in PBE0-D3(BJ) and r²SCAN-D4, by up to 0.10 eV. The relaxed RuHF3 is taken as the singlet in every method.", "ωB97M-V": 13.77, "PBE0-D3(BJ)": 13.57, "r²SCAN-D4": 13.63, "B2GP-PLYP-D3(BJ)": 13.69, "CCSD(T)": 13.76}], "agreement": {"margin": 0.05, "all methods": {"on_each_member's_sign": {"agree": 3, "disagree": 0}, "on_each_pair's_order": {"agree": 2, "disagree": 1}}, "PBE0-D3(BJ) against ωB97M-V": {"on_each_member's_sign": {"agree": 3, "disagree": 0}, "on_each_pair's_order": {"agree": 2, "disagree": 1}, "mean_difference": -0.0867, "mean_absolute_difference_as_percent_of_the_mean_size": 0.6, "mean_absolute_difference_in_changes_between_members_as_percent_of_their_mean_size": 14.5}, "r²SCAN-D4 against ωB97M-V": {"on_each_member's_sign": {"agree": 3, "disagree": 0}, "on_each_pair's_order": {"agree": 2, "disagree": 1}, "mean_difference": 0.103, "mean_absolute_difference_as_percent_of_the_mean_size": 1.5, "mean_absolute_difference_in_changes_between_members_as_percent_of_their_mean_size": 34.2}, "B2GP-PLYP-D3(BJ) against ωB97M-V": {"on_each_member's_sign": {"agree": 3, "disagree": 0}, "on_each_pair's_order": {"agree": 2, "disagree": 0, "too_close_to_tell": 1}, "mean_difference": -0.03, "mean_absolute_difference_as_percent_of_the_mean_size": 0.4, "mean_absolute_difference_in_changes_between_members_as_percent_of_their_mean_size": 9.4}, "CCSD(T) against ωB97M-V": {"on_each_member's_sign": {"agree": 3, "disagree": 0}, "on_each_pair's_order": {"agree": 2, "disagree": 0, "too_close_to_tell": 1}, "mean_difference": 0.04, "mean_absolute_difference_as_percent_of_the_mean_size": 0.3, "mean_absolute_difference_in_changes_between_members_as_percent_of_their_mean_size": 7.7}}}, {"quantity": "the threshold at 0 K of dissociative attachment, with the electron on what remains, in eV", "methods_and_checks": ["A threshold is the least energy that an electron has to bring for the parts at rest, with no barrier or resonance calculated, and a negative one means that the step gives out energy. Single points in PySCF, in a triple-zeta basis with diffuse functions (quadruple zeta for CCSD(T)), on ωB97X-D3(BJ) structures, with a shared spin–orbit shift and, unless the value is vertical, zero-point energy. A member may never have been made. Each ion has the lowest form that any start reached. Other isomers weren't searched for, and may lie lower. Thresholds of attachment aren't checked against measurements."], "members": [{"member": "e⁻ + RuHF → RuH⁻ + F", "note": "The triplet of RuHF lies too close to its quintet to be sure of its spin. In ωB97M-V, RuH⁻ is a mixture of spins (⟨S²⟩ is 2.32, against 2.00 for a pure triplet), and no energy is corrected for that.", "ωB97M-V": 3.71, "PBE0-D3(BJ)": 3.7, "r²SCAN-D4": 3.83, "B2GP-PLYP-D3(BJ)": 3.86, "CCSD(T)": 3.76}, {"member": "e⁻ + RuHF2 → RuHF⁻ + F", "ωB97M-V": 2.83, "PBE0-D3(BJ)": 3.0, "r²SCAN-D4": 3.28, "B2GP-PLYP-D3(BJ)": 2.85, "CCSD(T)": 2.88}, {"member": "e⁻ + RuHF3 → RuHF2⁻ + F", "note": "The methods disagree on the spin of RuHF3: the triplet is lower in PBE0-D3(BJ) and r²SCAN-D4, by up to 0.10 eV. The relaxed RuHF3 is taken as the singlet in every method.", "ωB97M-V": 1.17, "PBE0-D3(BJ)": 1.18, "r²SCAN-D4": 1.48, "B2GP-PLYP-D3(BJ)": 1.17, "CCSD(T)": 1.12}], "agreement": {"margin": 0.05, "all methods": {"on_each_member's_sign": {"agree": 3, "disagree": 0}, "on_each_pair's_order": {"agree": 3, "disagree": 0}}, "PBE0-D3(BJ) against ωB97M-V": {"on_each_member's_sign": {"agree": 3, "disagree": 0}, "on_each_pair's_order": {"agree": 3, "disagree": 0}, "mean_difference": 0.0567, "mean_absolute_difference_as_percent_of_the_mean_size": 2.5, "mean_absolute_difference_in_changes_between_members_as_percent_of_their_mean_size": 7.1}, "r²SCAN-D4 against ωB97M-V": {"on_each_member's_sign": {"agree": 3, "disagree": 0}, "on_each_pair's_order": {"agree": 3, "disagree": 0}, "mean_difference": 0.293, "mean_absolute_difference_as_percent_of_the_mean_size": 11.4, "mean_absolute_difference_in_changes_between_members_as_percent_of_their_mean_size": 13.0}, "B2GP-PLYP-D3(BJ) against ωB97M-V": {"on_each_member's_sign": {"agree": 3, "disagree": 0}, "on_each_pair's_order": {"agree": 3, "disagree": 0}, "mean_difference": 0.0567, "mean_absolute_difference_as_percent_of_the_mean_size": 2.2, "mean_absolute_difference_in_changes_between_members_as_percent_of_their_mean_size": 5.9}, "CCSD(T) against ωB97M-V": {"on_each_member's_sign": {"agree": 3, "disagree": 0}, "on_each_pair's_order": {"agree": 3, "disagree": 0}, "mean_difference": 0.0167, "mean_absolute_difference_as_percent_of_the_mean_size": 1.9, "mean_absolute_difference_in_changes_between_members_as_percent_of_their_mean_size": 3.9}}}]}